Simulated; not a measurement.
{"formula": "La2YHfN4", "space_group": "P2/m", "property": "Bader charges", "method": {"name": "r²SCAN, with Bader's analysis of the density", "program": "our DFT code", "known_error": "In our tests on over 100 crystals, our DFT code's and VASP's mean charges of an element differed by 0.01 e in the median, and by about 0.3 e at most, in perchlorates, where our DFT code's match a calculation with all the electrons."}, "notes": ["Sites are numbered by element in the order of the structure's list, and are given only where an element's atoms differ by 0.05 e or more.", "A Bader charge is not an oxidation state: in a salt it's usually smaller, and in an alloy it also counts how the atoms share the space.", "Our own script averages the atoms' charges, and gives any maximum of the density on a bond between two like atoms of a non-metal or metalloid to those atoms.", "Electrons between the atoms, as in an electride, count as an atom's unless the density has a maximum there.", "The values leave out spin–orbit coupling."], "values": {"mean_charges_e": {"La": 1.63, "Y": 1.94, "Hf": 2.29, "N": -1.88}, "charges_of_unlike_sites_e": {"La1": 1.58, "La2": 1.68}, "mean_basin_volumes_Å3": {"La": 19.1, "Y": 12.9, "Hf": 11.8, "N": 15.0}}, "structure": {"cell": {"a": 6.027, "b": 3.467, "c": 6.203, "beta": 108.76}, "sites": [["La", "1a", 0, 0, 0], ["La", "1e", 0.5, 0.5, 0], ["Y", "1f", 0, 0.5, 0.5], ["Hf", "1g", 0.5, 0, 0.5], ["N", "2m", 0.2575, 0, 0.7177], ["N", "2n", 0.2758, 0.5, 0.2872]], "relaxed_in": "r²SCAN", "starting_structure": "a calculated one from the Alexandria database"}, "ground_state": {"method": "r²SCAN", "program": "our DFT code", "energy_above_hull_meV_per_atom": 39, "magnetic_order": "none"}, "run_times": {"this_property": ["Our DFT code, r²SCAN single point with Bader charges (8 atoms, 686 k-points): 12 s on 16 vCPUs (AMD EPYC)."]}}